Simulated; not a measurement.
{"formula": "PrB2O4Cl", "space_group": "P-1", "property": "electronic permittivity and Born charges", "method": {"name": "HSE06 perturbation theory, with the ions held, on the structure from r²SCAN", "program": "our DFT code", "known_error": "In our tests of HSE06 on 19 crystals without moments, the electronic permittivity was typically 2% from the measured one, and at worst 35% too low, but no tested crystal had 4f in the core."}, "notes": ["The indices and the reflectance, at normal incidence, hold well below the gap and above the vibrations, and the polarisability is by Clausius and Mossotti's relation. A single permittivity is a mean over directions, and the single index and the reflectance follow from the mean electronic permittivity. The principal indices are listed lowest first, and the birefringence is their spread.", "Tensors have x along a and y in the plane of a and b, and a Born tensor is that of the atom at its site's listed position, with a row for each direction of the field. An element's sites are numbered in the structure's order.", "The structure's stability wasn't tested in HSE06.", "The remaining notes are on the crystal's structure and ground state.", "Pr is calculated as trivalent, with its 4f electrons held in the core, so their moment and levels are left out. Its PAW file is pslibrary's, regenerated with an added f projector that was set by agreement with VASP.", "Pr's filled 4f level can really lie above the anions' bands, and narrow the gap greatly.", "The gap in r²SCAN is usually too narrow, unless a real 4f level lies inside it."], "values": {"electronic_permittivity": 3.13, "refractive_index": 1.77, "principal_refractive_indices": [1.741, 1.772, 1.792], "birefringence": 0.052, "reflectance_below_the_gap": 0.077, "electronic_polarisability_Å3_per_formula_unit": 10.5, "electronic_permittivity_tensor": [[3.21, 0.01, -0.02], [0.01, 3.14, -0.02], [-0.02, -0.02, 3.04]], "born_charges_e": [{"site": "Pr", "mean": 4.05, "tensor": [[4.33, -0.06, -0.03], [-0.03, 3.82, 0.06], [-0.02, 0.06, 4.02]]}, {"site": "B1", "mean": 2.45, "tensor": [[2.71, -0.23, -0.16], [0.05, 2.96, -0.39], [-0.24, -0.52, 1.69]]}, {"site": "B2", "mean": 2.33, "tensor": [[2.76, 0.22, 0.05], [-0.14, 3.24, -0.27], [0.17, -0.35, 0.98]]}, {"site": "O1", "mean": -1.82, "tensor": [[-2.35, 0.66, -0.17], [0.76, -2.18, 0.22], [-0.2, 0.26, -0.93]]}, {"site": "O2", "mean": -2.03, "tensor": [[-1.63, -0.25, 0.1], [-0.32, -2.17, 0.21], [0.1, 0.43, -2.29]]}, {"site": "O3", "mean": -1.95, "tensor": [[-2.25, 0.35, -0.05], [0.41, -2.58, 0.23], [-0.06, 0.28, -1.01]]}, {"site": "O4", "mean": -1.8, "tensor": [[-2.38, -0.65, 0.24], [-0.65, -2.22, 0.05], [0.2, 0.06, -0.81]]}, {"site": "Cl", "mean": -1.24, "tensor": [[-1.18, -0.05, 0.03], [-0.07, -0.87, -0.1], [0.05, -0.21, -1.65]]}]}, "structure": {"cell": {"a": 4.218, "b": 6.573, "c": 8.125, "alpha": 82.1, "beta": 89.05, "gamma": 72.12}, "sites": [["Pr", "2i", 0.2118, 0.0321, 0.2215], ["B", "2i", 0.1692, 0.3489, 0.8533], ["B", "2i", 0.4339, 0.4376, 0.1934], ["O", "2i", 0.0956, 0.464, 0.176], ["O", "2i", 0.163, 0.1525, 0.9206], ["O", "2i", 0.3681, 0.7639, 0.7915], ["O", "2i", 0.4823, 0.3726, 0.8175], ["Cl", "2i", 0.1463, 0.2019, 0.5424]], "relaxed_in": "r²SCAN", "starting_structure": "a measured one from the Crystallography Open Database"}, "ground_state": {"method": "r²SCAN", "program": "our DFT code", "energy_above_hull_meV_per_atom": 0, "magnetic_order_without_4f_moments": "none"}, "run_times": {"this_property": ["Our DFT code, HSE06 single point (16 atoms, 12 k-points): 18 s on 16 vCPUs (AMD EPYC).", "Our DFT code, HSE06 DFPT permittivity and Born charges with their ground state (16 atoms, 12 k-points): 5.5 min on 16 vCPUs (AMD EPYC).", "Together these used 92 vCPU-minutes."]}}